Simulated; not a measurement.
{"formula": "BaAg5Sn7", "space_group": "Imm2", "property": "Mössbauer parameters", "of": {"nucleus": "119Sn"}, "method": {"name": "r²SCAN", "program": "dft", "known_error": "In our tests its isomer shifts missed 27 measured ones by 0.12 mm/s on average, and its splittings were typically a quarter off, and too large for tin(II)."}, "notes": ["The parameters are for atoms at rest. Velocities are for the γ ray of 23.87 keV. The splitting has the sign of eQVzz, for the excited level's tabulated quadrupole moment Q of −132 mb (Stone, IAEA, INDC(NDS)-0833, 2021). A site's number counts its element's sites in the structure's order.", "The isomer shift is against CaSnO₃ or SnO₂, from the density at the nucleus by a straight line that is fitted to the measured shifts of 27 sites. How well it ranks similar crystals hasn't been tested.", "Spin–orbit coupling is left out, which can move the gradients at and beside Sn. In our tests it moved some heavy elements' by next to nothing, and Bi's in Bi₂Se₃ by over half.", "Where the asymmetry is near 1, the signs and Vzz's axis say little.", "The remaining notes are on the crystal's structure and ground state.", "r²SCAN puts grey tin, the reference for Sn, about 0.1 eV per atom too far below white tin, the metal (against the real difference in Mehl et al., arXiv:2010.07168). So a metal's formation energy can be about 0.1 eV too high for each Sn atom, as our fit to measured intermetallics also finds, with a wide scatter. That changes its energy above the hull only where elemental Sn is a competing phase."], "values": {"sites": {"Sn1": {"isomer_shift_mm_per_s": 2.78, "quadrupole_splitting_mm_per_s": 1.36, "Vzz_1e21_V_per_m2": -16.4, "asymmetry": 0.09, "Vzz_axis": "along c (towards a neighbouring Sn)"}, "Sn2": {"isomer_shift_mm_per_s": 2.54, "quadrupole_splitting_mm_per_s": 0.62, "Vzz_1e21_V_per_m2": -7.01, "asymmetry": 0.64, "Vzz_axis": "along c (towards a neighbouring Sn)"}, "Sn3": {"isomer_shift_mm_per_s": 2.75, "quadrupole_splitting_mm_per_s": -0.74, "Vzz_1e21_V_per_m2": 8.52, "asymmetry": 0.56, "Vzz_axis": "along b"}, "Sn4": {"isomer_shift_mm_per_s": 2.37, "quadrupole_splitting_mm_per_s": -0.76, "Vzz_1e21_V_per_m2": 8.88, "asymmetry": 0.46, "Vzz_axis": "at 78° to its shortest bond (to Ag)"}, "Sn5": {"isomer_shift_mm_per_s": 2.78, "quadrupole_splitting_mm_per_s": 0.9, "Vzz_1e21_V_per_m2": -9.56, "asymmetry": 0.94, "Vzz_axis": "at 31° to its shortest bond (to Ag)"}}, "mean_isomer_shift_mm_per_s": 2.62}, "structure": {"cell": {"a": 5.928, "b": 10.83, "c": 9.844}, "sites": [["Ba", "2a", 0, 0, 0], ["Ag", "2b", 0, 0.5, 0.2621], ["Ag", "8e", 0.2469, 0.2352, 0.7418], ["Sn", "2a", 0, 0, 0.3518], ["Sn", "2a", 0, 0, 0.6491], ["Sn", "2b", 0, 0.5, 0.7299], ["Sn", "4d", 0, 0.3037, 0.4884], ["Sn", "4d", 0, 0.3407, -0.0043]], "relaxed_in": "r²SCAN", "starting_structure": "a calculated one from the Alexandria database"}, "ground_state": {"method": "r²SCAN", "program": "dft", "energy_above_hull_meV_per_atom": 127, "magnetic_order": "none"}, "notes_on_the_results": {"notes": ["At Sn2, a coarser mesh of k-points changes the quadrupole splitting by 0.03 mm/s.", "By Löwdin's projections, Sn1's valence shell holds 1.63 s and 2.49 p electrons, of which the p orbital along the axis of Vzz holds 0.91 electrons, and the two across it 0.79 each on average; Sn4's valence shell holds 1.58 s and 2.81 p electrons, of which the p orbital along the axis of Vzz holds 0.83 electrons, and the two across it 0.99 each on average; Sn5's valence shell holds 1.70 s and 2.58 p electrons, of which the p orbital along the axis of Vzz holds 0.99 electrons, and the two across it 0.80 each on average. These counts move charge from anions to cations, so they compare only between sites with like neighbours, and to about 0.03 electron. In our tests an imbalance of under 0.2 electron followed the gradient poorly. In a few test crystals an s electron was worth about +3.6 mm/s of shift, and a p electron −0.4."]}, "run_times": {"this_property": ["r²SCAN single point with electric field gradients, 2 runs (13 atoms): 17 s (288 k-points) and 47 s (576 k-points) on 16 vCPUs (Intel Xeon).", "r²SCAN single point (13 atoms, 320 k-points): 35 s on 16 vCPUs (Intel Xeon).", "Together these used 26 vCPU-minutes."]}}